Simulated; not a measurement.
{"formula": "CsRbK2OCl2", "space_group": "I4mm", "property": "orbital make-up of the electronic states", "method": {"name": "r²SCAN+rVV10, with Löwdin's projections of the states", "program": "our DFT code", "known_error": "In our tests on 61 crystals, our DFT code and VASP agreed within 0.05 eV on a centre and 1 point on a share nine times in ten, but another choice of orbitals often changes a share by 10 to 60% of itself, and typically moves a centre by 0.1 eV, or by 0.3 for an early metal's d and 0.7 for a metal's p."}, "notes": ["Our DFT code projects the states on free atoms' orbitals, made orthogonal by Löwdin's method, and our own script averages over energy, so counts and shares are approximate.", "A shell's centre is the mean energy of the middle 80% of its filled states, over all its element's atoms, and its marks are the means around their 10% and 90% points. Its count includes its share of the bonds, so a formally empty shell has one too.", "What a shell has below the lowest energy that is counted, as in the 2s bands of N, O and F, is left out, so its count can be short.", "Energies are from the valence-band top, and states are counted down to −12 eV, or −17 for Cs 5p, Rb 4p and K 3p. A shell may have gaps between its marks, so its centre is a mean and needn't be a level. Weight in a distant band can pull a mark far out, and the centre too.", "The shares of the highest filled and the lowest empty state are means over any states that are degenerate with them. Those within 0.3 eV can differ, since a flatter band nearby can outweigh that state.", "The empty d shell of Cs isn't projected on, so the other atoms' shares take in part of that weight.", "These states are calculated without spin–orbit coupling, which would split Cs 5p and Rb 4p.", "The remaining notes are on the crystal's structure and ground state.", "The gap in r²SCAN+rVV10 is typically 20 to 30% too narrow, by our tests."], "caution": "Some of these results are doubtful; see the notes after them.", "structure": {"cell": {"a": 5.092, "c": 16.806}, "sites": [["Cs", "2a", 0, 0, 0], ["Rb", "2a", 0, 0, 0.3201], ["K", "4b", 0, 0.5, 0.1614], ["O", "2a", 0, 0, 0.1624], ["Cl", "2a", 0, 0, 0.5255], ["Cl", "2a", 0, 0, 0.7899]], "relaxed_in": "r²SCAN+rVV10", "starting_structure": "a calculated one from the Open Quantum Materials Database"}, "values": {"filled_shells": {"Cs 5p": {"electrons_per_atom": 5.9, "centre_eV": -9.32, "lower_mark_eV": -9.5, "upper_mark_eV": -9.1}, "Rb 4p": {"electrons_per_atom": 6.0, "centre_eV": -12.05, "lower_mark_eV": -12.2, "upper_mark_eV": -11.8}, "K 3p": {"electrons_per_atom": 6.0, "centre_eV": -13.68, "lower_mark_eV": -13.9, "upper_mark_eV": -13.1}, "O 2p": {"electrons_per_atom": 5.4, "centre_eV": -0.47, "lower_mark_eV": -0.9, "upper_mark_eV": -0.1}, "Cl 3p": {"electrons_per_atom": 5.8, "centre_eV": -4.16, "lower_mark_eV": -4.3, "upper_mark_eV": -4.0}}, "shares_within_0.3_eV_of_the_valence_band_top_percent": {"O 2p": 92, "the rest": 8}, "shares_within_0.3_eV_of_the_conduction_band_bottom_percent": {"Cl 3p": 2, "O 2p": 1, "the rest": 97}, "shares_of_the_highest_filled_state_percent": {"O 2p": 94, "the rest": 6}, "shares_of_the_lowest_empty_state_percent": {"Cl 3p": 1, "the rest": 99}}, "ground_state": {"method": "r²SCAN+rVV10", "program": "our DFT code", "energy_above_hull_meV_per_atom": 19, "magnetic_order": "none"}, "notes_on_the_results": {"notes": ["The highest energy at which Cs 5p holds most of the states is −9.03 eV, and the next band begins 4.55 eV above that. The highest energy at which Rb 4p holds most of the states is −11.78 eV, and the next band begins 2.20 eV above that. The highest energy at which K 3p holds most of the states is −12.73 eV, and the next band begins 0.50 eV above that.", "The rest of the states lies in shells that aren't named, such as most elements' outer s, or in no orbital, as between the atoms. At the conduction-band bottom it is so large that the named shells are a poor description. Most metals' empty p shells aren't projected on, so their neighbours' counts and shares take in part of that weight."]}, "run_times": {"this_property": ["Our DFT code, r²SCAN+rVV10 single point with density of states (7 atoms, 5×5×5 k-mesh, 12×12×12 k-mesh for the density of states): 34 s on 16 vCPUs (Intel Xeon)."]}}